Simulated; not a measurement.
{"series": "Ions by the loss of Br from BiBrₙ, in the gas", "what_changes": "the number of Br ligands, n", "about": "These values are gathered from the members' own records, and the series may have further members that aren't given here. A pair of members is compared in the methods that have both. The methods disagree on it if two put it in opposite orders, each by more than any stated margin, and it's otherwise too close to tell if one is within that margin. Signs are counted likewise. A percentage is null where the mean size is within the margin. Agreement between methods doesn't show that they're right.", "quantities": [{"quantity": "the threshold at 0 K of dissociative attachment, with the electron on what is lost, in eV", "methods_and_checks": ["A threshold is the least energy that an electron has to bring for the parts at rest, with no barrier or resonance calculated, and a negative one means that the step gives out energy. Single points in PySCF, in a triple-zeta basis with diffuse functions (quadruple zeta for CCSD(T)), on ωB97X-D3(BJ) structures, with a shared spin–orbit shift and, unless the value is vertical, zero-point energy. A member may never have been made. Each ion has the lowest form that any start reached. Other isomers weren't searched for, and may lie lower. Thresholds of attachment aren't checked against measurements."], "members": [{"member": "e⁻ + BiBr → Bi + Br⁻", "ωB97M-V": -0.63, "PBE0-D3(BJ)": -0.54, "r²SCAN-D4": -0.58, "B2GP-PLYP-D3(BJ)": -0.58, "CCSD(T)": -0.79}, {"member": "e⁻ + BiBr2 → BiBr + Br⁻", "ωB97M-V": -1.04, "PBE0-D3(BJ)": -0.93, "r²SCAN-D4": -0.97, "B2GP-PLYP-D3(BJ)": -0.96, "CCSD(T)": -1.11}, {"member": "e⁻ + BiBr3 → BiBr2 + Br⁻", "ωB97M-V": -0.8, "PBE0-D3(BJ)": -0.67, "r²SCAN-D4": -0.7, "B2GP-PLYP-D3(BJ)": -0.68, "CCSD(T)": -0.78}], "agreement": {"margin": 0.05, "all methods": {"on_each_member's_sign": {"agree": 3, "disagree": 0}, "on_each_pair's_order": {"agree": 2, "disagree": 0, "too_close_to_tell": 1}}, "PBE0-D3(BJ) against ωB97M-V": {"on_each_member's_sign": {"agree": 3, "disagree": 0}, "on_each_pair's_order": {"agree": 3, "disagree": 0}, "mean_difference": 0.11, "mean_absolute_difference_as_percent_of_the_mean_size": 13.4, "mean_absolute_difference_in_changes_between_members_as_percent_of_their_mean_size": 9.8}, "r²SCAN-D4 against ωB97M-V": {"on_each_member's_sign": {"agree": 3, "disagree": 0}, "on_each_pair's_order": {"agree": 3, "disagree": 0}, "mean_difference": 0.0733, "mean_absolute_difference_as_percent_of_the_mean_size": 8.9, "mean_absolute_difference_in_changes_between_members_as_percent_of_their_mean_size": 12.2}, "B2GP-PLYP-D3(BJ) against ωB97M-V": {"on_each_member's_sign": {"agree": 3, "disagree": 0}, "on_each_pair's_order": {"agree": 3, "disagree": 0}, "mean_difference": 0.0833, "mean_absolute_difference_as_percent_of_the_mean_size": 10.1, "mean_absolute_difference_in_changes_between_members_as_percent_of_their_mean_size": 17.1}, "CCSD(T) against ωB97M-V": {"on_each_member's_sign": {"agree": 3, "disagree": 0}, "on_each_pair's_order": {"agree": 2, "disagree": 0, "too_close_to_tell": 1}, "mean_difference": -0.07, "mean_absolute_difference_as_percent_of_the_mean_size": 10.1, "mean_absolute_difference_in_changes_between_members_as_percent_of_their_mean_size": 43.9}}}, {"quantity": "the threshold at 0 K of dissociative ionisation, in eV", "methods_and_checks": ["A threshold is the least energy that an electron has to bring for the parts at rest, with no barrier or resonance calculated, and a negative one means that the step gives out energy. Single points in PySCF, in a triple-zeta basis with diffuse functions (quadruple zeta for CCSD(T)), on ωB97X-D3(BJ) structures, with a shared spin–orbit shift and, unless the value is vertical, zero-point energy. A member may never have been made. Each ion has the lowest form that any start reached. Other isomers weren't searched for, and may lie lower. The check that follows covers only the members that are marked as within it. On 16 measured thresholds of dissociative ionisation (of halomethanes, three hydrides and three carbonyls), ωB97M-V is off by a mean of 0.25 eV (2.1%), which passes the limit of 3% that was set beforehand, as do its trends."], "members": [{"member": "e⁻ + BiBr → Bi⁺ + Br + 2 e⁻", "note": "One determinant may give only part of the spin–orbit lowering of the free Bi⁺, so thresholds that produce it may be too high.", "ωB97M-V": 9.82, "PBE0-D3(BJ)": 10.08, "r²SCAN-D4": 10.23, "B2GP-PLYP-D3(BJ)": 9.88, "CCSD(T)": 9.78}, {"member": "e⁻ + BiBr2 → BiBr⁺ + Br + 2 e⁻", "ωB97M-V": 10.23, "PBE0-D3(BJ)": 10.38, "r²SCAN-D4": 10.46, "B2GP-PLYP-D3(BJ)": 10.26, "CCSD(T)": 10.18}, {"member": "e⁻ + BiBr3 → BiBr2⁺ + Br + 2 e⁻", "ωB97M-V": 10.58, "PBE0-D3(BJ)": 10.66, "r²SCAN-D4": 10.7, "B2GP-PLYP-D3(BJ)": 10.6, "CCSD(T)": 10.54}], "agreement": {"margin": 0.05, "all methods": {"on_each_member's_sign": {"agree": 3, "disagree": 0}, "on_each_pair's_order": {"agree": 3, "disagree": 0}}, "PBE0-D3(BJ) against ωB97M-V": {"on_each_member's_sign": {"agree": 3, "disagree": 0}, "on_each_pair's_order": {"agree": 3, "disagree": 0}, "mean_difference": 0.163, "mean_absolute_difference_as_percent_of_the_mean_size": 1.6, "mean_absolute_difference_in_changes_between_members_as_percent_of_their_mean_size": 23.7}, "r²SCAN-D4 against ωB97M-V": {"on_each_member's_sign": {"agree": 3, "disagree": 0}, "on_each_pair's_order": {"agree": 3, "disagree": 0}, "mean_difference": 0.253, "mean_absolute_difference_as_percent_of_the_mean_size": 2.5, "mean_absolute_difference_in_changes_between_members_as_percent_of_their_mean_size": 38.2}, "B2GP-PLYP-D3(BJ) against ωB97M-V": {"on_each_member's_sign": {"agree": 3, "disagree": 0}, "on_each_pair's_order": {"agree": 3, "disagree": 0}, "mean_difference": 0.0367, "mean_absolute_difference_as_percent_of_the_mean_size": 0.4, "mean_absolute_difference_in_changes_between_members_as_percent_of_their_mean_size": 5.3}, "CCSD(T) against ωB97M-V": {"on_each_member's_sign": {"agree": 3, "disagree": 0}, "on_each_pair's_order": {"agree": 3, "disagree": 0}, "mean_difference": -0.0433, "mean_absolute_difference_as_percent_of_the_mean_size": 0.4, "mean_absolute_difference_in_changes_between_members_as_percent_of_their_mean_size": 1.3}}}, {"quantity": "the threshold at 0 K of dissociative attachment, with the electron on what remains, in eV", "methods_and_checks": ["A threshold is the least energy that an electron has to bring for the parts at rest, with no barrier or resonance calculated, and a negative one means that the step gives out energy. Single points in PySCF, in a triple-zeta basis with diffuse functions (quadruple zeta for CCSD(T)), on ωB97X-D3(BJ) structures, with a shared spin–orbit shift and, unless the value is vertical, zero-point energy. A member may never have been made. Each ion has the lowest form that any start reached. Other isomers weren't searched for, and may lie lower. Thresholds of attachment aren't checked against measurements."], "members": [{"member": "e⁻ + BiBr → Bi⁻ + Br", "ωB97M-V": 1.46, "PBE0-D3(BJ)": 1.61, "r²SCAN-D4": 1.63, "B2GP-PLYP-D3(BJ)": 1.61, "CCSD(T)": 1.44}, {"member": "e⁻ + BiBr2 → BiBr⁻ + Br", "ωB97M-V": 0.4, "PBE0-D3(BJ)": 0.64, "r²SCAN-D4": 0.71, "B2GP-PLYP-D3(BJ)": 0.59, "CCSD(T)": 0.43}, {"member": "e⁻ + BiBr3 → BiBr2⁻ + Br", "ωB97M-V": -0.06, "PBE0-D3(BJ)": 0.13, "r²SCAN-D4": 0.12, "B2GP-PLYP-D3(BJ)": 0.1, "CCSD(T)": -0.04}], "agreement": {"margin": 0.05, "all methods": {"on_each_member's_sign": {"agree": 2, "disagree": 1}, "on_each_pair's_order": {"agree": 3, "disagree": 0}}, "PBE0-D3(BJ) against ωB97M-V": {"on_each_member's_sign": {"agree": 2, "disagree": 1}, "on_each_pair's_order": {"agree": 3, "disagree": 0}, "mean_difference": 0.193, "mean_absolute_difference_as_percent_of_the_mean_size": 30.2, "mean_absolute_difference_in_changes_between_members_as_percent_of_their_mean_size": 5.9}, "r²SCAN-D4 against ωB97M-V": {"on_each_member's_sign": {"agree": 2, "disagree": 1}, "on_each_pair's_order": {"agree": 3, "disagree": 0}, "mean_difference": 0.22, "mean_absolute_difference_as_percent_of_the_mean_size": 34.4, "mean_absolute_difference_in_changes_between_members_as_percent_of_their_mean_size": 9.2}, "B2GP-PLYP-D3(BJ) against ωB97M-V": {"on_each_member's_sign": {"agree": 2, "disagree": 1}, "on_each_pair's_order": {"agree": 3, "disagree": 0}, "mean_difference": 0.167, "mean_absolute_difference_as_percent_of_the_mean_size": 26.0, "mean_absolute_difference_in_changes_between_members_as_percent_of_their_mean_size": 2.6}, "CCSD(T) against ωB97M-V": {"on_each_member's_sign": {"agree": 2, "disagree": 0, "too_close_to_tell": 1}, "on_each_pair's_order": {"agree": 3, "disagree": 0}, "mean_difference": 0.01, "mean_absolute_difference_as_percent_of_the_mean_size": 3.6, "mean_absolute_difference_in_changes_between_members_as_percent_of_their_mean_size": 3.3}}}]}